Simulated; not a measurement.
{"formula": "Mg2Co3P", "space_group": "P6_3/mmc", "property": "optical response and colour of a metal", "method": {"name": "r²SCAN", "program": "dft", "known_error": "In our tests on 21 metals, its reflectance near 633 nm missed the measured one by 4 percentage points in the median, but by 19 to 28 in copper, TiN and AuAl₂, and in an earlier test by 38 in VN."}, "notes": ["The spectrum is that of independent particles, without local fields or spin–orbit coupling. The free electrons' damping isn't calculated, but taken as 0.1 eV. The transitions between bands are smeared by 0.1 eV, and their lifetimes, which would smooth peaks and dips, are left out.", "A reflectance is a flat surface's at normal incidence, and the colour is that of its mirror reflection in daylight. They and ε are means over polarisations. The film is free-standing and has that mean ε, and the sunlight is AM1.5G. The sphere is far smaller than the wavelength, and a value for a range is a mean over photon energy.", "These are the figures of the magnetic order that is given, and can change much with that order. The plasma energy and colour can be far off if the moments are false.", "The lowest plasmon is taken as the first energy at which ε₁ rises through zero with an ε₂ under 2, or under 5 if that zero is sharp. The strongest peak of energy loss can lie far higher. Over 8 eV ε₁ often grazes zero, so the plasmon can be many eV wide, and another zero could have counted. Its energy hasn't been tested against measurement.", "The remaining notes are on the crystal's structure and ground state.", "r²SCAN puts the magnetic metals Cr, Fe and Co too low in energy beside many of their compounds, so one that has been made can seem unstable, most of all where that element is among its competing phases.", "r²SCAN can give a metal moments that are too large, or that the real one lacks, and can choose the wrong order."], "structure": {"cell": {"a": 4.876, "c": 7.546}, "sites": [["Mg", "4f", "1/3", "2/3", 0.0647], ["Co", "6h", 0.8292, 0.6584, 0.25], ["P", "2a", 0, 0, 0]], "relaxed_in": "r²SCAN", "starting_structure": "a calculated one from the Open Quantum Materials Database"}, "values": {"unscreened_plasma_energy_of_free_electrons_eV": 2.5, "least_unscreened_plasma_energy_over_polarisations_eV": 2.36, "polarisation_of_plasmon_and_onset": "along c", "lowest_plasmon_eV": 17.57, "interband_onset_eV": null, "reflectance_percent": {"450 nm": 52, "550 nm": 52, "633 nm": 52, "650 nm": 52}, "permittivity_at_633_nm": {"ε1": 1.7, "ε2": 20}, "interband_ε2": {"0.5 eV": 30, "0.75 eV": 39, "1 eV": 37, "1.25 eV": 29, "1.5 eV": 29, "2 eV": 20, "3 eV": 15, "5 eV": 8.9}, "colour_CIELAB": {"L*": 77, "a*": 1, "b*": -1, "C*": 1}, "sunlight_absorbed_by_an_opaque_piece_percent": 45, "daylight_through_a_10_nm_film_percent": 22, "width_of_hyperbolic_range_eV": 0.0, "absorption_of_a_small_sphere_in_water_um2_per_um3": {"400 to 700 nm": 14, "700 to 1350 nm": 4.6}, "mean_interband_ε2_from_800_to_2500_nm": 34}, "ground_state": {"method": "r²SCAN", "program": "dft", "energy_above_hull_meV_per_atom": 71, "magnetic_order": "antiferromagnetic"}, "notes_on_the_results": {"notes": ["The free electrons' plasma energy is 2.50 eV (2.4 across c and 2.8 along c). The plasmon is given for light polarised along c, where the crystal conducts best. That polarisation's ε₁ first rises through zero at 0.48 eV, but with an ε₂ of 49 that is too damped to count as a plasmon. The lowest zero that is sharp, or has little loss, is the plasmon at 17.57 eV.", "Up to 8 eV, the mean ε₂ of the transitions between bands has a local peak of 39 at 0.8 eV. For light polarised along c, the ε₂ of the transitions between bands is already over 1 at 0.3 eV, the lowest energy that is looked at, so no onset is given. A clear window, in which it stays under 1 just above the plasmon, is looked for only where the plasmon lies under 5 eV.", "At 633 nm, by axis, ε is 5.1 + 17i across c and −5.1 + 28i along c. Depending on the polarisation, it reflects 47% across c and 62% along c, a contrast of 16 points by the unrounded values.", "The absorption of a small sphere of it in water has no strong, clear peak between 0.5 and 5 eV, but rises to 54 μm² per μm³ by 5 eV. The sphere's plasmon needs ε₁ near −3.5 and a small ε₂.", "From 2.39 eV to 2.93 eV, ε₁ is negative for one polarisation and positive for another, and that is the widest of several such stretches. But to count as hyperbolic it has to be larger in size than ε₂ in both, and no such range is 0.05 eV wide. Within that stretch it comes nearest at 2.49 eV, where ε is 2.8 + 16i across c and −4.6 + 26i along c."]}, "run_times": {"this_property": ["r²SCAN single point with independent-particle optics (12 atoms, 700 k-points, 158 bands, k·p interpolation between the k-points, spin-polarised): 77 s on 16 vCPUs (AMD EPYC)."]}}